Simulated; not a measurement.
{"formula": "TaRuSb", "space_group": "F-43m", "property": "point defect", "of": {"defect": "O on Sb's site"}, "method": {"name": "HSE06 supercell at one k-point, with the atoms held where r²SCAN left them after a search in PBEsol, and corrected for its size", "program": "VASP 6.6.1, with our DFT code for the band gap and the permittivities, and pydefect 0.10.1 for the correction", "known_error": "Twenty donors' levels were 0.13 eV from measured ones on average, but the eight deeper than 0.1 eV were 0.3 off and the worst 1.2."}, "notes": ["Only the nearest neighbours are listed, so longer bonds may be left out."], "caution": "Some of these results are doubtful; see the notes after them.", "values": {"host_band_gap_eV": 1.29, "stable_charges": [0, -1, -3], "further_charges_may_be_stable": true, "transition_levels": [{"charges": "0/-1", "above_valence_band_eV": 0.55, "below_conduction_band_eV": 0.75}, {"charges": "-1/-3", "above_valence_band_eV": 1.06, "below_conduction_band_eV": 0.23}]}, "structure": {"cell": {"a": 6.153}, "sites": [["Ta", "4a", 0, 0, 0], ["Ru", "4c", 0.25, 0.25, 0.25], ["Sb", "4b", 0.5, 0.5, 0.5]], "relaxed_in": "r²SCAN", "starting_structure": "a calculated one from the Materials Project"}, "ground_state": {"method": "r²SCAN", "program": "our DFT code", "energy_above_hull_meV_per_atom": 0, "magnetic_order": "none"}, "notes_on_the_results": {"notes": ["Charges from +1 to −3 were calculated, in a supercell of 48 atoms whose images lie 10.7 Å apart. There, at one mean-value k-point, away from Γ, VASP relaxed 19 defect structures with PBEsol, and then, with r²SCAN, the best at each charge that the defect held. A relaxation stops, often at its first step in the second functional, once it is predicted to gain under 4 meV more in the first or 8 meV in the second, and that gain is counted. One that runs out of steps may have up to 50 meV left. The size correction (after Kumagai and Oba) uses a static permittivity of 30.", "VASP then ran HSE06 on five of the defect's structures and on the perfect cell, with the atoms held. Those are the states that were stable in r²SCAN or might become so, and the hybrid hasn't tested any other charge. The valence-band top is the perfect cell's highest level, moved by r²SCAN's step from its k-point to the true top, and the gap of 1.3 eV is HSE06's by our DFT code. These values leave out spin–orbit coupling, which narrows the ground state's gap by 0.03 eV.", "A carrier is widely spread in the hybrid. In so small a cell its exchange with itself and the size correction then make its level too deep, so that isn't settled.", "A charge of +1 isn't counted, since its last carriers are probably the band's own, which only so small a cell holds near the defect.", "As the Fermi level rises through the gap, the defect's charge seems to go from +1 to 0, then −1, then −3. (+1/0) isn't settled, and came out 0.22 eV above the valence-band top and 1.07 eV below the conduction-band bottom. (0/−1) lies 0.55 eV above the valence-band top and 0.75 eV below the conduction-band bottom. (−1/−3) lies 1.06 eV above the valence-band top and 0.23 eV below the conduction-band bottom. It takes more than one electron at once, but there the charge −2 lies 0.00 eV higher, so near that a negative U isn't shown.", "Counting from the valence-band top, the study from r²SCAN's energies, in the same gap, has (0/−1) at 0.58 eV; (−1/−3) at 1.09 eV.", "At a charge of +1, it has 3 Ta at 1.92 to 3.05 Å and 2 Ru at 2.24 to 2.27 Å, where Sb had 4 Ru at 2.66 Å and 6 Ta at 3.08 Å (of which 3 Ta are now 3.64 to 4.34 Å away and 2 Ru are now 3.25 to 3.80 Å away), and lies 1.3 Å off the site. At a charge of 0, with one unpaired electron and 52% of the atoms' spin on four Ta, it has 3 Ta at 1.92 to 3.03 Å and 2 Ru at 2.27 Å, where Sb had 4 Ru at 2.66 Å and 6 Ta at 3.08 Å (of which 3 Ta are now 3.63 to 4.34 Å away and 2 Ru are now 3.25 to 3.79 Å away), and lies 1.3 Å off the site. At a charge of −1, it has 3 Ta at 1.91 to 3.02 Å and 2 Ru at 2.28 Å, where Sb had 4 Ru at 2.66 Å and 6 Ta at 3.08 Å (of which 3 Ta are now 3.63 to 4.36 Å away and 2 Ru are now 3.27 to 3.81 Å away), and lies 1.3 Å off the site. At a charge of −3, it has 3 Ta at 2.02 to 3.12 Å and 1 Ru at 2.09 Å, where Sb had 4 Ru at 2.66 Å and 6 Ta at 3.08 Å (of which 3 Ta are now 3.81 to 4.40 Å away and 3 Ru are now 3.09 to 4.19 Å away), and lies 1.7 Å off the site.", "At a charge of +1 a carrier has a wide orbital, which in so small a cell gains up to 0.14 eV too much by exchange with itself, so it may be bound that much less.", "This method has missed carriers that trap themselves on low-spin Co in its oxides, so it may miss one on Ru here, and a level near a band edge may in truth be deeper. That near the conduction-band bottom, and at so high a charge, (−1/−3) may not lie in the gap at all, given the error of the correction for the cell's size.", "The remaining notes are on the crystal's structure and ground state.", "Without spin–orbit coupling, a narrow gap in r²SCAN of a compound of Sb, Te, Hg or Tl can be too wide as well as too narrow."]}, "run_times": {"this_property": ["Our DFT code, r²SCAN single point (3 atoms, 6×6×6 k-mesh): 5 s on 4 vCPUs (AMD EPYC).", "Our DFT code, HSE06 single point with band energies (3 atoms, 6×6×6 k-mesh, bands at 3 k-points): 19 s on 16 vCPUs (AMD EPYC).", "Our DFT code, r²SCAN single point with band energies (3 atoms, 7×7×7 k-mesh, bands at 4 k-points): 5 s on 4 vCPUs (AMD EPYC).", "Our DFT code, r²SCAN DFPT Γ-point phonons, permittivity and Born charges with their ground state (3 atoms, 6×6×6 k-mesh, further k-points of its own for the field's response): 13 s on 4 vCPUs (AMD EPYC).", "pydefect, finite-size charge corrections, 25 runs: 2 to 3 s each on 4 vCPUs (Intel Xeon), summing to 53 s.", "Its runs, timed or not, include those on the perfect crystal, and the semilocal search for the defect's structures."]}}